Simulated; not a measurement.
{"formula": "Sc3Sb", "space_group": "Pmmn", "property": "orbital make-up of the electronic states", "method": {"name": "r²SCAN, with Löwdin's projections of the states", "program": "our DFT code", "known_error": "In our tests on 61 crystals, our DFT code and VASP agreed within 0.05 eV on a centre and 1 point on a share nine times in ten, but another choice of orbitals often changes a share by 10 to 60% of itself, and typically moves a centre by 0.1 eV, or by 0.3 for an early metal's d and 0.7 for a metal's p."}, "notes": ["Our DFT code projects the states on free atoms' orbitals, made orthogonal by Löwdin's method, and our own script averages over energy, so counts and shares are approximate.", "A shell's centre is the mean energy of the middle 80% of its filled states, over all its element's atoms, and its marks are the means around their 10% and 90% points. Its count includes its share of the bonds, so a formally empty shell has one too.", "Energies are from the Fermi level, and states are counted down to −17 eV. A shell may have gaps between its marks, so its centre is a mean and needn't be a level. Weight in a distant band can pull a mark far out, and the centre too.", "Densities of states are of both spins, and are converged to about 5%, except beside narrow peaks and in dips. Those at the Fermi level are averaged over about 0.1 eV, so beside a steep edge they take in its tail.", "The rest of the states lies in shells that aren't named, such as most elements' outer s, or in no orbital, as between the atoms. Most metals' empty p shells aren't projected on, so their neighbours' counts and shares take in part of that weight.", "The d shell of Sc is wide enough to take in part of the neighbours' states, so its weight in the filled states and at the Fermi level can be too high.", "These states are calculated without spin–orbit coupling, which would split Sb 5p."], "caution": "The crystal's structure or ground state is in some doubt; see the notes after the results.", "values": {"filled_shells": {"Sc 3d": {"electrons_per_atom": 2.0, "centre_eV": -1.39, "lower_mark_eV": -4.3, "upper_mark_eV": -0.3}, "Sb 5s": {"electrons_per_atom": 1.5, "centre_eV": -10.33, "lower_mark_eV": -10.7, "upper_mark_eV": -8.8}, "Sb 5p": {"electrons_per_atom": 3.9, "centre_eV": -3.77, "lower_mark_eV": -5.0, "upper_mark_eV": -2.4}}, "states_at_the_fermi_level_per_eV_per_atom": 0.6, "mean_states_per_eV_per_atom_in_ranges_from_the_fermi_level": {"−1.5 to 0 eV": 0.89, "−0.3 to 0 eV": 0.56, "0 to 0.3 eV": 0.85, "0 to 1.5 eV": 1.24}, "shares_at_the_fermi_level_percent": {"Sc 3d": 85, "Sb 5p": 4, "the rest": 11}, "states_at_the_fermi_level_per_eV_per_atom_of_its_element": {"Sc 3d": 0.68, "Sb 5s": 0.009, "Sb 5p": 0.088}}, "structure": {"origin_choice": 2, "cell": {"a": 5.119, "b": 6.068, "c": 5.785}, "sites": [["Sc", "2a", 0.25, 0.25, 0.1344], ["Sc", "4e", 0.25, 0.0051, 0.6414], ["Sb", "2b", 0.25, 0.75, 0.1584]], "relaxed_in": "r²SCAN", "starting_structure": "a calculated one from the Alexandria database"}, "ground_state": {"method": "r²SCAN", "program": "our DFT code", "energy_above_hull_meV_per_atom": 107, "magnetic_order": "antiferromagnetic"}, "notes_on_the_results": {"notes": ["Within 1.5 eV of the Fermi level the density of states, per eV and atom and averaged over about 0.1 eV, is highest (1.63) at +1.30 eV. Within 1.5 eV of the Fermi level it is lowest (0.51) at −0.25 eV.", "The remaining notes are on the crystal's structure and ground state.", "Another structure of this formula, one built by analogy with a form of Y₃Sb, in space group P4_2/n, lies 63 meV per atom below the crystal.", "DFT often gives a metal weak moments that the real one lacks, so this one's may not be real."]}, "run_times": {"this_property": ["Our DFT code, r²SCAN single point with density of states (16 atoms, 144 k-points, 924-point k-mesh for the density of states, spin-polarised): 2.0 min on 16 vCPUs (AMD EPYC)."]}}